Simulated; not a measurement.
{"formula": "Zr2V3Ru", "space_group": "P6_3/mmc", "property": "pair of antisites", "of": {"defect": "Ru and V on each other's sites", "charge": 0}, "method": {"name": "r²SCAN supercell, relaxed in a fixed cell", "program": "dft", "known_error": "It wasn't checked against measurement; in our tests larger cells changed it by up to 0.52 eV, and may change it by more where the two atoms aren't neighbours or leave their sites."}, "notes": ["Two nearby atoms of unlike elements, from among Ru, V and Zr, were exchanged in an antiferromagnetic supercell of 48 atoms that repeats every 9.7 Å, and all atoms were relaxed in the fixed cell.", "The remaining notes are on the crystal's structure and ground state.", "A real form can lie above another if it is made at high pressure or temperature. DFT can also misrank two forms, as r²SCAN puts rutile above anatase, and hcp Co above bcc."], "caution": "The crystal's structure or ground state is in some doubt; see the notes after the results.", "structure": {"cell": {"a": 5.286, "c": 8.177}, "sites": [["Zr", "4f", "1/3", "2/3", 0.0597], ["V", "6h", 0.8314, 0.6628, 0.25], ["Ru", "2a", 0, 0, 0]], "relaxed_in": "r²SCAN", "starting_structure": "a calculated one from the Materials Project"}, "values": {"energy_to_exchange_two_nearby_atoms_eV": 0.39}, "ground_state": {"method": "r²SCAN", "program": "dft", "energy_above_hull_meV_per_atom": 11, "magnetic_order": "antiferromagnetic", "kind_of_order_is_decided_in_this_method": false}, "notes_on_the_results": {"notes": ["The cheapest pair is Ru–V (2.56 Å), whose exchange takes 0.39 eV.", "The mean distance to the atoms that were nearest to each site goes from 2.56 to 2.57 Å with V on Ru's site (5 V and 1 Ru) and from 2.62 to 2.62 Å with Ru on V's site (5 V and 1 Ru, which end at 2.53 to 2.69 Å).", "A learned potential (PET-OMat) gave DFT its first guesses, and found no other low minimum by pushing the atoms around this pair, leaving aside any in which it goes back. Also relaxed: another Ru–V (2.56 Å), at the same energy. Further pairs were relaxed only with that potential, which puts V–Zr (3.07 Å), another V–Zr (3.07 Å), V–Zr (2.95 Å) and 2 more higher, though it can misrank them.", "The remaining notes are on the crystal's structure and ground state.", "The crystal lies 11 meV per atom above another structure of this formula, one built by analogy with a form of Zr₂V₃Fe, in space group R-3m.", "The magnetic order is undecided, since the lowest states are too close to rank with confidence. DFT often gives a metal weak moments that the real one lacks, so this one's may not be real."]}, "run_times": {"this_property": ["The learned potential PET-OMat, relaxations of a supercell with an antisite pair (48 atoms, 7 defect positions): 34 s on 16 vCPUs (AMD EPYC).", "r²SCAN relaxation in a fixed cell, 3 runs (48 atoms, 3×3×3 k-mesh, spin-polarised): from 5.7 min to 9.2 min (both of those: 4 steps) on 16 vCPUs (AMD EPYC), summing to 23 min.", "r²SCAN single point, 11 runs (spin-polarised): from 51 s (12 atoms, 768 k-points) to 22 min (48 atoms, 192 k-points) on 16 vCPUs (AMD EPYC), summing to 74 min.", "r²SCAN single point (12 atoms, 108 k-points, spin-polarised): 72 s on 4 vCPUs (AMD EPYC).", "Together these used 26 vCPU-hours.", "Its runs, timed or not, include those on the perfect crystal."]}}